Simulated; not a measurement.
{"formula": "ZrAl2", "space_group": "P6_3/mmc", "property": "optical response and colour of a metal", "method": {"name": "r²SCAN", "program": "dft", "known_error": "In our tests on 21 metals, its reflectance near 633 nm missed the measured one by 4 percentage points in the median, but by 19 to 28 in copper, TiN and AuAl₂, and in an earlier test by 38 in VN."}, "notes": ["The spectrum is that of independent particles, without local fields or spin–orbit coupling. The free electrons' damping isn't calculated, but taken as 0.1 eV. The transitions between bands are smeared by 0.1 eV, and their lifetimes, which would smooth peaks and dips, are left out.", "A reflectance is a flat surface's at normal incidence, and the colour is that of its mirror reflection in daylight. They and ε are means over polarisations. The film is free-standing and has that mean ε, and the sunlight is AM1.5G. The sphere is far smaller than the wavelength, and a value for a range is a mean over photon energy.", "The lowest plasmon is taken as the first energy at which ε₁ rises through zero with an ε₂ under 2, or under 5 if that zero is sharp. The strongest peak of energy loss can lie far higher. Over 8 eV ε₁ often grazes zero, so the plasmon can be many eV wide, and another zero could have counted. Its energy hasn't been tested against measurement.", "The remaining notes are on the crystal's structure and ground state.", "A crystal with this formula and space group has been made, but this one began from another, predicted structure, and needn't have the same arrangement of atoms."], "structure": {"cell": {"a": 5.293, "c": 17.398}, "sites": [["Zr", "4e", 0, 0, 0.0919], ["Zr", "4f", "1/3", "2/3", 0.1568], ["Al", "4f", "1/3", "2/3", 0.626], ["Al", "6g", 0.5, 0, 0], ["Al", "6h", 0.8379, 0.6758, 0.25]], "relaxed_in": "r²SCAN", "starting_structure": "a calculated one from the Open Quantum Materials Database"}, "values": {"unscreened_plasma_energy_of_free_electrons_eV": 1.82, "least_unscreened_plasma_energy_over_polarisations_eV": 1.72, "polarisation_of_plasmon_and_onset": "along c", "lowest_plasmon_eV": 16.47, "interband_onset_eV": null, "reflectance_percent": {"450 nm": 55, "550 nm": 55, "633 nm": 58, "650 nm": 58}, "permittivity_at_633_nm": {"ε1": 2.9, "ε2": 28}, "interband_ε2": {"0.5 eV": 62, "0.75 eV": 44, "1 eV": 40, "1.25 eV": 33, "1.5 eV": 32, "2 eV": 27, "3 eV": 18, "5 eV": 12}, "colour_CIELAB": {"L*": 79, "a*": 0, "b*": 1, "C*": 1}, "sunlight_absorbed_by_an_opaque_piece_percent": 42, "daylight_through_a_10_nm_film_percent": 17, "width_of_hyperbolic_range_eV": 0.0, "absorption_of_a_small_sphere_in_water_um2_per_um3": {"400 to 700 nm": 11, "700 to 1350 nm": 3.8}, "mean_interband_ε2_from_800_to_2500_nm": 40}, "ground_state": {"method": "r²SCAN", "program": "dft", "energy_above_hull_meV_per_atom": 0, "magnetic_order": "none"}, "notes_on_the_results": {"notes": ["The free electrons' plasma energy is 1.82 eV (1.7 across c and 2.0 along c). The plasmon is given for light polarised along c, where the crystal conducts best. That polarisation's ε₁ first rises through zero at 0.15 eV, but with an ε₂ of 241 that is too damped to count as a plasmon. The lowest zero that is sharp, or has little loss, is the plasmon at 16.47 eV.", "For light polarised along c, the ε₂ of the transitions between bands is already over 1 at 0.3 eV, the lowest energy that is looked at, so no onset is given. A clear window, in which it stays under 1 just above the plasmon, is looked for only where the plasmon lies under 5 eV.", "The absorption of a small sphere of it in water has no strong, clear peak between 0.5 and 5 eV, but rises to 45 μm² per μm³ by 5 eV. The sphere's plasmon needs ε₁ near −3.5 and a small ε₂.", "From 2.77 eV to 3.31 eV, ε₁ is negative for one polarisation and positive for another, and that is the widest of several such stretches. But to count as hyperbolic it has to be larger in size than ε₂ in both, and no such range is 0.05 eV wide. Within that stretch it comes nearest at 3.23 eV, where ε is 0.74 + 18i across c and −0.68 + 16i along c."]}, "run_times": {"this_property": ["r²SCAN single point with independent-particle optics (24 atoms, 192 k-points, 237 bands, k·p interpolation between the k-points): 45 s on 16 vCPUs (AMD EPYC)."]}}